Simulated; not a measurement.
{"formula": "LaGaO3", "space_group": "Pm-3m", "property": "effective masses", "method": {"name": "r²SCAN without spin–orbit coupling or phonons, as the bare bands' conductivity masses, averaged over each edge's carriers at 300 K", "program": "The DFT code and BoltzTraP2 26.3.1", "known_error": "In our tests against HSE06 with spin–orbit coupling, r²SCAN's mean masses were 8% off for the electrons of 12 semiconductors and 13% off for the holes of nine, which were mostly too light."}, "notes": ["The distance to the next band is the least at one k-point, among the states within 0.1 eV of the edge.", "The remaining notes are on the crystal's structure and ground state.", "The gap in r²SCAN is typically 20 to 30% too narrow, by our tests."], "structure": {"cell": {"a": 3.878}, "sites": [["La", "1a", 0, 0, 0], ["Ga", "1b", 0.5, 0.5, 0.5], ["O", "3c", 0, 0.5, 0.5]], "relaxed_in": "r²SCAN", "starting_structure": "a calculated one from the Materials Project"}, "values": {"electron_mass_mₑ": 0.66, "electron_density_of_states_mass_mₑ": 1.0, "effective_density_of_conduction_states_at_300_K_per_cm3": 2.6e+19, "conduction_bottom_at": "Γ", "distance_to_the_next_conduction_band_eV": 0.0, "hole_mass_mₑ": 1.6, "hole_density_of_states_mass_mₑ": 12, "effective_density_of_valence_states_at_300_K_per_cm3": 1e+21, "valence_top_at": "R", "distance_to_the_next_valence_band_eV": 0.0}, "ground_state": {"method": "r²SCAN", "program": "dft", "energy_above_hull_meV_per_atom": 40, "magnetic_order": "none"}, "notes_on_the_results": {"notes": ["Two bands meet at the conduction bottom.", "Three bands meet at the valence top.", "The remaining notes are on the crystal's structure and ground state.", "The crystal lies 40 meV per atom above another structure of this formula, a measured one (COD 1526869) in space group Pnma."]}, "run_times": {"this_property": ["r²SCAN single point with band energies, 6 runs (5 atoms, 256 k-points): from 2 s (bands at 44 k-points) to 6 s (bands at 320 k-points) on 4 vCPUs (AMD EPYC), summing to 24 s.", "BoltzTraP2, band interpolation and Boltzmann transport (5 atoms, 7 bands, 679 irreducible k-points): 53 s on 4 vCPUs (AMD EPYC).", "Together these used 5.1 vCPU-minutes."]}}